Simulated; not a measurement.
{"formula": "BiMg2SbO6", "space_group": "R3", "property": "large polarons", "method": {"name": "r²SCAN, by Fröhlich's model and Feynman's solution of it, from the band masses, the Born charges and the vibrations at Γ", "program": "dft", "known_error": "In our tests on six simple semiconductors and halides, the electrons' coupling lay within 20% of the value that follows from measurements in five (listed by Devreese, arXiv:cond-mat/0004497) and was half of it in CuCl (whose measured phonon we took from memory), and holes, edges of d or f bands and compounds of Pb, Bi or Po weren't tested."}, "notes": ["Spin–orbit coupling is left out. Where an edge is made of the levels of Bi or Sb, other than s levels, it can change that carrier's mass severalfold, and the other values change with the mass.", "Masses are in electron masses, at the polar phonons' energy from each band edge, and α is the Fröhlich coupling. The model leaves out short-range forces, which can trap a carrier whatever its α.", "Here k is in the reciprocal vectors of the cell that is given.", "The remaining notes are on the crystal's structure and ground state.", "With spin–orbit coupling a gap in r²SCAN is usually too narrow, so it needn't be nearer the real one than the gap without."], "structure": {"cell": {"a": 5.369, "c": 14.557}, "sites": [["Bi", "3a", 0, 0, 0], ["Mg", "3a", 0, 0, 0.2142], ["Mg", "3a", 0, 0, 0.7261], ["Sb", "3a", 0, 0, 0.5196], ["O", "9b", 0.0004, 0.344, 0.7901], ["O", "9b", 0.0754, 0.7097, 0.2788]], "relaxed_in": "r²SCAN", "starting_structure": "a calculated one from the Alexandria database"}, "values": {"electron_frohlich_coupling": 2.22, "electron_polaron_binding_meV": 148, "electron_polaron_mass_m_e": 1.2, "hole_frohlich_coupling": 4.38, "hole_polaron_binding_meV": 304, "hole_polaron_mass_m_e": 10, "mean_longitudinal_polar_phonon_meV": 65}, "ground_state": {"method": "r²SCAN", "program": "dft", "energy_above_hull_meV_per_atom": 48, "magnetic_order": "none"}, "notes_on_the_results": {"notes": ["ε∞ is 4.44 and ε₀ is 17.0, and 1/ε∞ − 1/ε₀, as a mean over directions, is 0.167. The longitudinal polar modes that screen most lie between 20 and 85 meV. One mean stands for them only roughly.", "Electrons, at the zone-boundary point k = (0, 0, 1.5): the conductivity mass is 0.76, and α uses ⟨√m⟩² = 0.80. Summed over the polar modes, α is 2.22, and with a mean phonon of 65 meV the length √(ħ/2mω) is 8.6 Å. The polaron is bound by 148 meV, and its mass is 1.2. By direction and band, the masses run from about 0.57 to 1.9 or more, so one mass stands for them only roughly.", "Holes, at a point near k = (0.04, 0.24, 1.46): the conductivity mass is 3.0, and α uses ⟨√m⟩² = 3.1. Summed over the polar modes, α is 4.38, and with a mean phonon of 65 meV the length √(ħ/2mω) is 4.3 Å. The polaron is bound by 304 meV, and its mass is 10. With the band's anisotropy, the coupling adds to the polaron's mass, to first order, as α = 5.05 would in a round band. By direction and band, the masses run from about 1.6 to 7.9 or more, so one mass stands for them only roughly. So heavy a carrier, with so short a length, may really be a small polaron, which this model doesn't describe. The band is no ellipsoid, and by a rough estimate its warping could change the polaron's mass by a tenth to a fifth.", "Each band within 0.12 eV of an edge is calculated out to 0.4 Å⁻¹ from it, and interpolated smoothly between the calculated directions. The conductivity mass is from the carriers' mean squared speed in those bands, by Boltzmann's weights. Their kT is set to two fifths of the phonons' energy, so that a parabolic band's current would be carried at that energy.", "For the coupling and the range of masses, a band is taken as a parabola in each direction, which understates α and the polaron's mass where it flattens further out. Where it doesn't reach the phonons' energy, the parabola is fitted where it comes nearest to that, and is rough. In the coupling, a split-off band counts by its Boltzmann factor at 300 K, or is left out if it's over 0.04 eV away and flat in some direction. A polaron's mass is the conductivity mass times the factor that Feynman's whole solution gives for the ellipsoid that best fits its band.", "The remaining notes are on the crystal's structure and ground state.", "Without spin–orbit coupling, a wide gap in r²SCAN of an oxide of Bi is typically within about 10% of the measured edge of absorption."]}, "run_times": {"this_property": ["r²SCAN DFPT Γ-point phonons, permittivity and Born charges with their ground state (10 atoms, 98 k-points, further k-points of its own for the field's response): 15 s on 16 vCPUs (AMD EPYC).", "r²SCAN single point with band energies, 2 runs (10 atoms, 98 k-points): 9 s (bands at 1 k-point) and 39 s (bands at 77 k-points) on 4 vCPUs (Intel Xeon).", "r²SCAN single point with band energies (10 atoms, 98 k-points, bands at 393 k-points): 14 s on 16 vCPUs (AMD EPYC).", "Together these used 11 vCPU-minutes."]}}